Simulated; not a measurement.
{"material": "P6₃/mcm Zr₅Si₃(0001) on Pnma ZrGe(001)", "family": "joints between two conductors", "design": {"substrate": "ZrGe", "film": "Zr5Si3", "fit": 1}, "method": "One abrupt interface between two stoichiometric slabs in vacuum, at 0 K, with the film strained to the substrate. Indices are on the axes of each space group's standard setting. Each crystal was relaxed beforehand in r²SCAN+rVV10 in VASP. The learned potential PET-MAD ranked its faces and endings, and with D3 chose the arrangement, and but for magnetic metals and some other magnets set the film's thinning and inner displacements and each slab's far face, which DFT holds as they are. r²SCAN+rVV10 in our DFT code (PAW, 480 eV, dipole correction) relaxed up to 6 Å on each side of the interface, and the same atoms of each slab alone, for up to three pairs of endings. The values are those of the pair with the highest work of separation less the cost of its two cuts, which is the potential's less what the bare slabs gain in DFT.", "check_against_measurements": {"summary": "The works were compared with published values for 30 pairs. The 6 pairs of solid elements, whose values rest on estimated surface energies, were 0.27 J/m² off (root mean square), but the 24 of a metal on a carbide, nitride or boride, mostly measured as liquid drops and then raised by 28% (the median by which the solid metals' calculated surface energies exceed their liquids' measured surface tensions), were 1.3 J/m² too high on average, and their differences hardly beat predicting none (1.15 against 1.26 J/m²). The work functions of 41 faces, nearly all of elements, were 0.31 eV off, and 0.11 eV too low on average. Works between other compounds, and the distance, are unchecked. About a fifth of the library was added after this comparison: most of its magnets, ordered alloys and semimetals, every crystal of over 24 atoms, and those with Pr, Nd or a noble gas.", "properties": {"work of separation": {"bar": "missed, with an error in a change of 1.18 J/m², against a bar of 0.45 and 1.44 for predicting no change", "least_change_taken_as_resolved": "1.45 J/m²"}, "contact potential": {"bar": "missed, with an error in a change of 0.41 eV, against a bar of 0.30 and 0.82 for predicting no change", "least_change_taken_as_resolved": "0.45 eV"}}}, "warnings": ["Nothing tests how far the two crystals would react in time, or whether this interface could be grown. Other faces, endings or oxygen contents can give very different values."], "substrate": {"formula": "ZrGe", "space_group": "Pnma", "lattice_lengths_A": [7.081, 3.903, 5.399], "face": "(001)", "cells_in_the_ending": 1, "outer_planes_before_relaxing": "ZrGe, ZrGe at 1.2 Å, ZrGe at 2.8 Å", "on_the_relaxed_bare_face": "each element's outermost atom lies at a depth of 0.0 Å for Ge and 0.1 Å for Zr", "bare_work_function_eV": 3.87}, "film": {"formula": "Zr5Si3", "space_group": "P6_3/mcm", "lattice_lengths_A": [7.985, 7.985, 5.552], "face": "(0001)", "cells_in_the_ending": 1, "outer_planes_before_relaxing": "Zr, Zr₃Si₃ at 1.4 Å, Zr₂ at 2.8 Å (the cut goes through a plane of Zr₂, and leaves it partly filled, with Zr)", "on_the_relaxed_bare_face": "each element's outermost atom lies at a depth of 0.0 Å for Zr and 1.2 Å for Si", "note": "The lattice lengths are the unstrained crystal's, and the bare levels the strained film's.", "bare_work_function_eV": 3.08}, "fit": "1 cell of Zr₅Si₃(0001) on 2 of ZrGe(001), with [2-1-10] along [010], in 55.3 Å² and 80 atoms; the film is strained by +2.4% and −2.2% in the plane and +0.0% along its normal", "values": {"work_of_separation_J_per_m2": 3.02, "shortest_distance_across_A": 2.59, "contact_potential_eV": -0.79}, "standard_errors": {"work_of_separation_J_per_m2": 0.07, "contact_potential_eV": 0.09, "shortest_distance_across_A": 0.05}, "definitions": {"work_of_separation_J_per_m2": "The energy to part the interface into two relaxed slabs, with the film still strained.", "shortest_distance_across_A": "The shortest distance between an atom of the substrate and one of the film.", "contact_potential_eV": "The film's work function less the substrate's, on the bare faces that join.", "standard_errors": "Rough allowances for tied endings, a field in a slab, charge in r²SCAN's bands or a semimetal's gap on the k-mesh. They aren't statistical, and leave out the method's own error."}, "search": ["the learned potential PET-MAD, with D3's dispersion, relaxed 32 placings of 3 pairs of endings, and has a work of separation of 3.19 J/m² for this one", "ZrGe ends, before relaxing and in one cell of its face, in ZrGe, ZrGe at 1.2 Å, ZrGe at 2.8 Å", "Zr₅Si₃ ends, before relaxing and in one cell of its face, in Zr, Zr₃Si₃ at 1.4 Å, Zr₂ at 2.8 Å (the cut goes through a plane of Zr₂, and leaves it partly filled, with Zr)"], "other_endings": ["in the same DFT with Zr₅Si₃ ending in Zr₂, Zr₃Si₃ at 1.4 Å, Zr₂ at 2.8 Å, which ranks 0.09 J/m² behind: contact potential −0.97 eV and work of separation 2.88 J/m², with a bare work function of 2.90 eV for Zr₅Si₃ and Zr–Ge nearest across (its joined cell's furthest atom, of Ge, moved 1.53 Å; less sure, for a rearranged joined cell)", "in the same DFT with Zr₅Si₃ ending in Zr₃Si₃, Zr₂ at 1.4 Å, Zr₃Si₃ at 2.8 Å, which ranks 0.28 J/m² behind: contact potential +0.19 eV and work of separation 2.68 J/m², with a bare work function of 4.06 eV for Zr₅Si₃ and Si–Ge nearest across (its joined cell's furthest atom, of Si, moved 0.50 Å)", "another pair of endings ties with the first, in this ranking or in the potential's alone, so its values could have come first"], "bonding": "shortest distance across 2.59 Å (Zr–Ge, the film's atom first); contacts within 1.17 times their covalent radii and 0.7 Å of both atoms' shortest: Zr–Ge 12.7 per nm² at 2.59–3.25 Å, Si–Ge 1.8 per nm² at 2.61 Å, Si–Zr 5.4 per nm² at 2.70–3.13 Å, Zr–Zr 9.0 per nm² at 3.02–3.63 Å", "structure": {"cell_A": [[-7.805, 0.0, 0.0], [-3.903, -7.081, 0.0], [0.0, 0.0, 40.32]], "symbols": "Zr Ge Ge Zr Zr Ge Ge Zr Zr Ge Ge Zr Zr Ge Ge Zr Zr Ge Ge Zr Zr Ge Ge Zr Zr Ge Ge Zr Zr Ge Ge Zr Zr Ge Ge Zr Zr Ge Ge Zr Zr Zr Zr Zr Si Si Si Zr Zr Zr Zr Zr Si Si Si Zr Zr Zr Zr Zr Si Si Si Zr Zr Zr Zr Zr Si Si Si Zr Zr Zr Zr Zr Si Si Si Zr", "substrate_atoms": 40, "positions_from_the_learned_potential_A": [[-6.83, -4.96, 6.93], [-4.87, -6.8, 6.86], [-4.87, -3.12, 7.46], [-6.83, -1.25, 8.03], [-4.88, -5.78, 9.47], [-6.83, -3.82, 9.52], [-6.83, -0.32, 10.62], [-4.88, -2.27, 10.72], [-6.83, -4.79, 12.14], [-4.88, -6.74, 12.25], [-4.88, -3.2, 13.31], [-6.83, -1.25, 13.42], [-4.88, -5.78, 14.86], [-6.85, -3.85, 14.93], [-6.9, -0.32, 16.02], [-4.89, -2.31, 16.17], [-6.79, -4.74, 17.49], [-4.91, -6.64, 17.89], [-4.85, -3.24, 18.97], [-6.9, -1.21, 18.88], [-2.92, -4.96, 6.93], [-8.78, -6.8, 6.86], [-8.78, -3.12, 7.46], [-2.92, -1.25, 8.03], [-8.78, -5.78, 9.47], [-2.93, -3.82, 9.52], [-2.92, -0.32, 10.62], [-8.78, -2.27, 10.72], [-2.93, -4.79, 12.14], [-8.78, -6.74, 12.25], [-8.78, -3.2, 13.31], [-2.93, -1.25, 13.42], [-8.79, -5.82, 14.8], [-2.92, -3.87, 15.01], [-2.89, -0.32, 15.97], [-8.78, -2.28, 16.16], [-2.96, -4.8, 17.65], [-8.81, -6.82, 17.44], [-8.79, -3.27, 18.76], [-2.91, -1.29, 18.71], [-8.28, -5.75, 33.46], [-2.5, -3.43, 31.97], [-5.38, -5.22, 32.0], [-5.39, -1.64, 32.01], [-7.49, -3.5, 32.1], [-2.91, -0.62, 32.2], [-10.62, -6.17, 32.15], [-8.29, -1.08, 30.95], [-8.28, -5.79, 30.72], [-6.3, -3.45, 29.37], [-3.37, -1.61, 29.38], [-3.37, -5.26, 29.36], [-9.13, -3.42, 29.4], [-5.87, -6.21, 29.39], [-5.92, -0.7, 29.41], [-8.28, -5.79, 28.0], [-8.28, -1.1, 27.99], [-2.45, -3.44, 26.61], [-5.38, -5.26, 26.61], [-5.38, -1.63, 26.6], [-7.42, -3.44, 26.6], [-2.87, -0.69, 26.61], [-10.67, -6.2, 26.61], [-8.3, -1.1, 25.18], [-8.26, -5.79, 25.23], [-6.27, -3.49, 23.84], [-3.37, -1.65, 23.91], [-3.39, -5.27, 23.79], [-9.12, -3.43, 23.85], [-5.87, -6.27, 23.72], [-5.92, -0.7, 23.87], [-8.31, -5.75, 22.52], [-8.22, -1.21, 22.22], [-2.54, -3.52, 21.13], [-5.32, -5.44, 20.74], [-5.24, -1.76, 21.35], [-7.35, -3.52, 20.99], [-2.87, -0.62, 21.32], [-10.61, -6.35, 21.08], [-8.36, -5.86, 19.81]], "relaxed_positions_A": [[-6.83, -4.96, 6.93], [-4.87, -6.8, 6.86], [-4.87, -3.12, 7.46], [-6.83, -1.25, 8.03], [-4.88, -5.78, 9.47], [-6.83, -3.82, 9.52], [-6.83, -0.32, 10.62], [-4.88, -2.27, 10.72], [-6.83, -4.79, 12.14], [-4.88, -6.74, 12.25], [-4.88, -3.2, 13.31], [-6.83, -1.25, 13.42], [-4.9, -5.82, 14.86], [-6.86, -3.87, 14.95], [-6.89, -0.35, 16.02], [-4.9, -2.31, 16.18], [-6.8, -4.71, 17.52], [-4.9, -6.65, 17.84], [-4.85, -3.23, 18.96], [-6.85, -1.19, 18.9], [-2.92, -4.96, 6.93], [-8.78, -6.8, 6.86], [-8.78, -3.12, 7.46], [-2.92, -1.25, 8.03], [-8.78, -5.78, 9.47], [-2.93, -3.82, 9.52], [-2.92, -0.32, 10.62], [-8.78, -2.27, 10.72], [-2.93, -4.79, 12.14], [-8.78, -6.74, 12.25], [-8.78, -3.2, 13.31], [-2.93, -1.25, 13.42], [-8.81, -5.83, 14.82], [-2.94, -3.88, 14.99], [-2.92, -0.35, 15.98], [-8.8, -2.29, 16.17], [-2.94, -4.78, 17.63], [-8.8, -6.8, 17.46], [-8.8, -3.26, 18.79], [-2.93, -1.29, 18.75], [-8.23, -5.75, 33.52], [-2.46, -3.43, 32.02], [-5.34, -5.21, 32.05], [-5.35, -1.64, 32.07], [-7.44, -3.5, 32.16], [-2.87, -0.62, 32.25], [-10.58, -6.17, 32.21], [-8.25, -1.08, 31.01], [-8.24, -5.79, 30.78], [-6.26, -3.44, 29.43], [-3.33, -1.61, 29.44], [-3.32, -5.26, 29.42], [-9.08, -3.42, 29.46], [-5.83, -6.21, 29.44], [-5.87, -0.7, 29.46], [-8.24, -5.79, 28.05], [-8.24, -1.1, 28.05], [-2.4, -3.44, 26.66], [-5.34, -5.26, 26.66], [-5.34, -1.63, 26.66], [-7.38, -3.44, 26.66], [-2.83, -0.69, 26.66], [-10.63, -6.2, 26.66], [-8.26, -1.09, 25.23], [-8.21, -5.79, 25.27], [-6.22, -3.48, 23.89], [-3.33, -1.63, 23.96], [-3.35, -5.25, 23.85], [-9.09, -3.43, 23.91], [-5.83, -6.27, 23.71], [-5.89, -0.68, 23.9], [-8.27, -5.73, 22.55], [-8.18, -1.24, 22.28], [-2.51, -3.51, 21.19], [-5.31, -5.48, 20.71], [-5.22, -1.77, 21.36], [-7.33, -3.52, 20.94], [-2.84, -0.63, 21.37], [-10.59, -6.34, 21.12], [-8.33, -5.88, 19.84]], "largest_force_eV_per_A": 0.016}, "run_times": ["structure search with the learned potential PET-MAD and D3 (80 atoms): 163 s on 16 vCPUs (AMD EPYC).", "r²SCAN+rVV10 relaxation of a slab in our DFT code, 7 runs (40 to 80 atoms): 40 to 157 s each on 16 vCPUs (Intel Xeon).", "r²SCAN+rVV10 single point of a slab in our DFT code, 7 runs (40 to 80 atoms): 53 to 400 s each on 16 vCPUs (Intel Xeon)."]}